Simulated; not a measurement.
{"formula": "In2SnO5", "space_group": "Cmcm", "property": "point defect", "of": {"defect": "Tm on In's site"}, "method": {"name": "HSE06 supercell at one k-point, with the atoms held where r²SCAN left them after a search in PBEsol, and corrected for its size, with the 4f electrons of Tm held in the core, as many as Tm³⁺ has", "program": "VASP 6.6.1, with our DFT code for the band gap and the permittivities, and pydefect 0.10.1 for the correction", "known_error": "This sort of defect wasn't checked systematically, but donors' levels deeper than 0.1 eV were 0.3 eV from measured ones on average, and anion vacancies' 0.5 eV; any level at which the 4f shell of Tm gains or loses an electron is missing, and so is any charge that needs one."}, "notes": ["Charges from +2 to −2 were calculated, in a supercell of 80 atoms whose images lie 10.5 Å apart. There, at one mean-value k-point, away from Γ, VASP relaxed 17 defect structures with PBEsol, and then, with r²SCAN, the best at each charge that the defect held. A relaxation stops, often at its first step in the second functional, once it is predicted to gain under 4 meV more in the first or 8 meV in the second, and that gain is counted. One that runs out of steps may have up to 50 meV left. The size correction (after Kumagai and Oba) uses a static permittivity of 8.4 to 12.8 by axis.", "An electron that might trap itself beside it wasn't sought.", "The remaining notes are on the crystal's structure and ground state.", "The gap of an oxide of Zn, Cd, In or tetravalent Sn in r²SCAN is often half the real one."], "caution": "Some of these results are doubtful; see the notes after them.", "values": {"stable_charges": null, "transition_levels": null}, "structure": {"cell": {"a": 4.019, "b": 10.726, "c": 10.5}, "sites": [["Sn", "4c", 0, 0.182, 0.25], ["In", "8f", 0, 0.1379, 0.5668], ["O", "4c", 0, 0.7451, 0.25], ["O", "8f", 0, 0.0503, 0.1158], ["O", "8f", 0, 0.2995, 0.0866]], "relaxed_in": "r²SCAN", "starting_structure": "a guess, made by putting other elements into a known structure and scaling its cell"}, "ground_state": {"method": "r²SCAN", "program": "our DFT code", "energy_above_hull_meV_per_atom": 58, "magnetic_order": "none"}, "notes_on_the_results": {"notes": ["VASP then ran HSE06 on two of the defect's structures and on the perfect cell, with the atoms held. Those are the states that were stable in r²SCAN or might become so, and the hybrid hasn't tested any other charge. The valence-band top is the perfect cell's highest level, moved by r²SCAN's step from its k-point to the true top, and the gap of 2.9 eV is HSE06's by our DFT code. These values leave out spin–orbit coupling, which hardly changes the ground state's gap.", "Its levels in HSE06 aren't settled, since the study in r²SCAN, with self-interaction taken out, traps a hole on it, and the hybrid binds it less than that study does, and by under 0.6 eV if at all, on a structure from that study.", "Counting from the valence-band top, the study from r²SCAN's energies, in the same gap, has (+1/0) at 0.51 eV. That study's energy at a charge of +1 isn't plain r²SCAN's, whose self-interaction tends to spread a carrier. The trapped hole's energy is taken from its orbital, as calculated in the same structure without that carrier. Not all of that study's levels are settled.", "These further numbers aren't settled. By HSE06's own states, at +1 and 0, (+1/0) lies 0.18 eV above the valence-band top."]}, "run_times": {"this_property": ["Our DFT code, r²SCAN single point (16 atoms, 48 k-points): 8 s on 4 vCPUs (AMD EPYC).", "Our DFT code, HSE06 single point with band energies (16 atoms, 81 k-points, bands at 3 k-points): 2.0 min on 16 vCPUs (AMD EPYC).", "Our DFT code, r²SCAN single point with band energies (16 atoms, 96 k-points, bands at 4 k-points): 9 s on 4 vCPUs (AMD EPYC).", "Our DFT code, r²SCAN DFPT Γ-point phonons, permittivity and Born charges with their ground state (16 atoms, 80 k-points, further k-points of its own for the field's response): 72 s on 16 vCPUs (AMD EPYC).", "pydefect, finite-size charge corrections, 21 runs: 2 to 7 s each on 4 vCPUs (AMD EPYC), summing to 60 s.", "Its runs, timed or not, include those on the perfect crystal, and the semilocal search for the defect's structures."]}}